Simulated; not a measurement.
{"material": "A free film of monoclinic (P2₁/c) ZrO2 with (001) faces, 6 layers of cations thick, in a 2×1 cell, at its crystal's own lattice, bare, doped with 1 × (2 Y for Zr and 1 O vacancy) in the cell", "series": ["A free film of ZrO2, 6 layers of cations thick, with 4 in each, at its crystal's own lattice, doped with 1 × (2 Y for Zr and 1 O vacancy) in the cell. What changes is the phase and its face.", "A free film of a compound in the phase monoclinic (P2₁/c) with (001) faces, 6 layers of cations thick, in a 2×1 cell, at its crystal's own lattice, bare, doped with 1 × (2 Y for the host's cation and 1 O vacancy) in the cell. What changes is the compound.", "A free film of monoclinic (P2₁/c) ZrO2 with (001) faces, 6 layers of cations thick, in a 2×1 cell, at its crystal's own lattice, bare, doped with 1 × (a dopant's neutral group) in the cell. What changes is the dopant."], "method": "Plane-wave PAW DFT in VASP 6.6.1, with static nuclei and a 600 eV cutoff, on a neutral periodic film of Zr22Y2O47 with 14 Å of vacuum and a dipole correction. It was cut from the crystal's r²SCAN+rVV10 structure (indexed on a cell of 5.130, 5.234 and 5.291 Å at 90.0°, 99.1° and 90.0°), with a face of 10.259 × 5.234 Å at 90.0°. Energies are on a 1×2 k-mesh that is shifted off Γ. Levels are on a 1×2 one with Γ, which can miss a band's edge, and so are HSE06's energies, as differences from r²SCAN+rVV10's. One-shot HSE06 is HSE06's energy and levels on r²SCAN+rVV10's orbitals, without self-consistency. There is no vibrational energy, substrate or electrode. The cell has 24 cation sites, 4 in each layer, so the dopants aren't dilute. At each depth the learned potential PET-MAD, with an electrostatic term of ours, searched their sites and surroundings, from the undoped film's r²SCAN+rVV10 structure. The dopants stay in the named layers of cations, or for an anion beside them, and anything that only balances their charge may lie about a layer further. The middle is only 2 layers under a face's, so it isn't the bulk. It is both central layers, which dopants may share, so the sign of the vacuum's step there can depend on which the search took. r²SCAN+rVV10 relaxed the lowest few, with every atom free and steps from PET-MAD, and the other functionals' values are single points on the lowest that keeps the phase, or failing that the lowest. For the solution energy the undoped film takes up 2 cations of bixbyite Y2O3 and gives off 2 cations of monoclinic ZrO2. By our own mark, a doped film keeps its phase if the bonds of the half of its cations that lie furthest from the dopants are, as vectors, within 0.16 Å of the undoped film's on average.", "known_errors": ["r²SCAN+rVV10's segregation energies, against 4 estimated from annealed surfaces (Y in ZrO2 and Al2O3, Ca in MgO and Mg in Al2O3): 143% off on average (our mark is 50%), and 3 are too large in size; 4 of 4 have the right sign. This missed our marks. Their trends across dopants, and the solution energies, are unchecked.", "The crystals' ionisation energies in HSE06, one-shot or self-consistent, against 9 from photoemission on oxides and GaN: 7% off on average (our mark is 10%), and 3 are too large in size; the changes between them are 71% off (mark 50%), and 24 of 27 go the right way. This missed our marks.", "A search with twice the effort, from another seed, found a lower form, by over 0.05 eV a cell, in 3 of 35 of the dopants' depths that keep their phase. The largest gain was 1.05 eV a cell, or 70% of their mean solution energy.", "In PBEsol, Quantum ESPRESSO's energies for each area differ from VASP's by 1.1% on average, in 82 of our bare films.", "On average over the 319 of our bare ZrO2 films that had both, one-shot HSE06 differs from self-consistent HSE06 by 0.2% in the energy for each area, +0.05 eV (+0.6%) in the ionisation energy and +0.12 eV (+2.4%) in the gap.", "A dopant's own empty level may be further off. One-shot gaps are wider than self-consistent ones by 10% in TiO2, 32% in CeO2, and within 5% of them in our other compounds that had both.", "A doped film often has several nearly tied forms, and which is lowest can change the vacuum's step by 1 eV, or as much as its whole size."], "doubts": ["Some of these results are doubtful; see the notes after them."], "thickness_at_the_crystal's_density_nm": 1.57, "segregation_energy_eV_per_Y": {"about": "The film's energy with the dopants there, over that with them in its middle.", "in the top layer": {"r²SCAN+rVV10": -0.553, "r²SCAN": -0.518, "PBEsol": -0.496, "LDA": -0.589, "one-shot HSE06": -0.488, "methods_agree_on_the_sign": "yes"}, "in the second layer": {"r²SCAN+rVV10": -0.524, "r²SCAN": -0.565, "PBEsol": -0.514, "LDA": -0.443, "one-shot HSE06": -0.622, "methods_agree_on_the_sign": "yes"}}, "about_the_edges": "Against the vacuum beside each face. The film's own edges are its last filled and first empty levels, wherever in the film they lie.", "the_undoped_film's_own_edges_eV": {"r²SCAN+rVV10": {"top": {"ionisation_energy": 8.11, "electron_affinity": 3.84}, "bottom": {"ionisation_energy": 8.11, "electron_affinity": 3.84}, "gap": 4.27}, "one-shot HSE06": {"top": {"ionisation_energy": 8.86, "electron_affinity": 3.36}, "bottom": {"ionisation_energy": 8.87, "electron_affinity": 3.37}, "gap": 5.5}}, "about_the_sites": "Coordinations are Hoppe's effective ones, with their weighted bond lengths, and charges are Bader's. A vacancy's place is the undoped film's O site that is left over when the others are paired with the doped film's anions. Those often move so that two or more sites share the vacancy, and another of them, a few Å away, could then as well have been given.", "with_the_dopants": {"in the top layer": {"search": "PET-MAD relaxed 805 starts, of which 0 left the phase, and r²SCAN+rVV10 relaxed 3. Of PET-MAD's starts, 9 came from the forms that like dopants or hosts take. The others ended +0.13 and +0.18 eV from this one.", "r²SCAN+rVV10_change_in_the_bonds_far_from_them_A": 0.05, "that_change_in_each_layer_from_the_top_A": [0.66, 0.29, 0.14, 0.07, 0.05, 0.04], "solution_energy_eV_per_Y": {"r²SCAN+rVV10": -0.083, "r²SCAN": -0.002, "PBEsol": -0.066, "LDA": -0.247, "one-shot HSE06": 0.046, "methods_agree_on_the_sign": "no"}, "change_from_the_undoped_film_in_the_top's_vacuum_over_the_bottom's_eV": {"r²SCAN": -1.19, "PBEsol": -1.11, "LDA": -1.11}, "the_film's_own_edges_eV": {"r²SCAN+rVV10": {"top": {"ionisation_energy": 6.64, "electron_affinity": 2.65}, "bottom": {"ionisation_energy": 7.83, "electron_affinity": 3.84}, "gap": 4.0}, "one-shot HSE06": {"top": {"ionisation_energy": 7.41, "electron_affinity": 2.26}, "bottom": {"ionisation_energy": 8.6, "electron_affinity": 3.44}, "gap": 5.15}}, "r²SCAN+rVV10_sites": [{"what": "Y", "depth_under_the_top_layer_A": 0.01, "coordination": 4.4, "bond_A": 2.189, "bader_charge_e": 2.21}, {"what": "Y", "depth_under_the_top_layer_A": 0.37, "distances_to_those_before_A": [4.14], "coordination": 4.8, "bond_A": 2.238, "bader_charge_e": 2.19}, {"what": "O vacancy", "depth_under_the_top_layer_A": -1.15, "distances_to_those_before_A": [2.39, 2.61]}]}, "in the second layer": {"search": "PET-MAD relaxed 951 starts, of which 47 left the phase, and r²SCAN+rVV10 relaxed 3. Of PET-MAD's starts, 29 came from the forms that like dopants or hosts take. The others ended +0.21 and +0.22 eV from this one.", "r²SCAN+rVV10_change_in_the_bonds_far_from_them_A": 0.02, "that_change_in_each_layer_from_the_top_A": [0.74, 0.43, 0.06, 0.03, 0.01, 0.01], "solution_energy_eV_per_Y": {"r²SCAN+rVV10": -0.054, "r²SCAN": -0.048, "PBEsol": -0.084, "LDA": -0.101, "one-shot HSE06": -0.088, "methods_agree_on_the_sign": "yes"}, "change_from_the_undoped_film_in_the_top's_vacuum_over_the_bottom's_eV": {"PBEsol": -0.51, "LDA": -0.51}, "the_film's_own_edges_eV": {"r²SCAN+rVV10": {"top": {"ionisation_energy": 7.54, "electron_affinity": 3.33}, "bottom": {"ionisation_energy": 8.11, "electron_affinity": 3.9}, "gap": 4.21}, "one-shot HSE06": {"top": {"ionisation_energy": 8.29, "electron_affinity": 2.89}, "bottom": {"ionisation_energy": 8.86, "electron_affinity": 3.47}, "gap": 5.4}}, "r²SCAN+rVV10_sites": [{"what": "Y", "depth_under_the_top_layer_A": 2.34, "coordination": 6.3, "bond_A": 2.313, "bader_charge_e": 2.29}, {"what": "Y", "depth_under_the_top_layer_A": 2.45, "distances_to_those_before_A": [4.85], "coordination": 5.6, "bond_A": 2.264, "bader_charge_e": 2.22}, {"what": "O vacancy", "depth_under_the_top_layer_A": 1.44, "distances_to_those_before_A": [3.85, 2.09]}]}, "in the middle": {"search": "PET-MAD relaxed 927 starts, of which 457 left the phase, and r²SCAN+rVV10 relaxed 8. Of PET-MAD's starts, 31 came from the forms that like dopants or hosts take. The others ended -0.55 (out of the phase), -0.19 (out of the phase), -0.19 (out of the phase), -0.19 (out of the phase), -0.19 (out of the phase), -0.16 (out of the phase) and +0.03 eV from this one.", "r²SCAN+rVV10_change_in_the_bonds_far_from_them_A": 0.13, "that_change_in_each_layer_from_the_top_A": [0.25, 0.49, 0.74, 0.18, 0.09, 0.07], "solution_energy_eV_per_Y": {"r²SCAN+rVV10": 0.47, "r²SCAN": 0.516, "PBEsol": 0.43, "LDA": 0.342, "one-shot HSE06": 0.534, "methods_agree_on_the_sign": "yes"}, "change_from_the_undoped_film_in_the_top's_vacuum_over_the_bottom's_eV": {"r²SCAN+rVV10": -0.06, "r²SCAN": -0.06, "PBEsol": -0.05, "LDA": -0.05}, "the_film's_own_edges_eV": {"r²SCAN+rVV10": {"top": {"ionisation_energy": 8.09, "electron_affinity": 4.11}, "bottom": {"ionisation_energy": 8.15, "electron_affinity": 4.16}, "gap": 3.98}, "one-shot HSE06": {"top": {"ionisation_energy": 8.85, "electron_affinity": 3.66}, "bottom": {"ionisation_energy": 8.9, "electron_affinity": 3.72}, "gap": 5.19}}, "r²SCAN+rVV10_sites": [{"what": "Y", "depth_under_the_top_layer_A": 5.22, "coordination": 5.8, "bond_A": 2.244, "bader_charge_e": 2.24}, {"what": "Y", "depth_under_the_top_layer_A": 5.06, "distances_to_those_before_A": [4.96], "coordination": 7.6, "bond_A": 2.312, "bader_charge_e": 2.25}, {"what": "O vacancy", "depth_under_the_top_layer_A": 4.06, "distances_to_those_before_A": [2.09, 4.57]}]}}, "r²SCAN+rVV10_structure_with_the_dopants_in_the_top_layer": {"cell_A": [[10.259, 0.0, 0.0], [0.0, 5.234, 0.0], [0.0, 0.0, 29.4]], "fractional_positions": {"O": "0.7180 0.6749 0.7625; 0.9436 0.1786 0.7525; 0.5832 0.1296 0.7428; 0.4243 0.6174 0.7165; 0.9235 0.7249 0.6988; 0.2375 0.2550 0.6851; 0.7476 0.2629 0.6785; 0.2046 0.7672 0.6751; 0.6877 0.7666 0.6712; 0.5014 0.2973 0.6571; 0.0021 0.3088 0.6526; 0.4573 0.8391 0.6249; 0.9721 0.8099 0.6102; 0.2774 0.2522 0.5954; 0.7825 0.2687 0.5901; 0.2384 0.7395 0.5851; 0.7359 0.7575 0.5830; 0.5479 0.1888 0.5651; 0.0508 0.1871 0.5635; 0.5071 0.6884 0.5269; 0.0114 0.6921 0.5216; 0.3215 0.2457 0.5057; 0.8225 0.2483 0.5022; 0.2786 0.7595 0.4958; 0.7793 0.7578 0.4929; 0.5889 0.3116 0.4757; 0.0905 0.3109 0.4746; 0.5590 0.8012 0.4328; 0.0553 0.8025 0.4303; 0.3627 0.2531 0.4163; 0.8619 0.2589 0.4141; 0.3213 0.7428 0.4074; 0.8225 0.7539 0.4023; 0.1263 0.2023 0.3862; 0.6243 0.2239 0.3857; 0.1239 0.7374 0.3362; 0.6210 0.7801 0.3343; 0.8951 0.2604 0.3283; 0.3804 0.1870 0.3274; 0.3821 0.6984 0.3226; 0.8779 0.7663 0.3114; 0.1660 0.2941 0.2934; 0.6575 0.3383 0.2923; 0.1045 0.7931 0.2458; 0.3943 0.8381 0.2409; 0.6726 0.8335 0.2405; 0.9050 0.2923 0.2375", "Zr": "0.7968 0.9746 0.7299; 0.6091 0.4852 0.7194; 0.3376 0.5329 0.6432; 0.8471 0.5560 0.6392; 0.1266 0.0372 0.6294; 0.6357 0.0570 0.6257; 0.3856 0.9630 0.5533; 0.8918 0.9627 0.5491; 0.1685 0.4591 0.5378; 0.6717 0.4620 0.5364; 0.4296 0.5455 0.4626; 0.9317 0.5422 0.4596; 0.2108 0.0405 0.4482; 0.7132 0.0520 0.4466; 0.4717 0.9578 0.3726; 0.9767 0.9610 0.3692; 0.2584 0.4461 0.3582; 0.7462 0.4791 0.3566; 0.2522 0.9361 0.2821; 0.0133 0.5187 0.2771; 0.5382 0.6507 0.2736; 0.7900 0.0718 0.2722", "Y": "0.0666 0.4495 0.7179; 0.4027 0.0184 0.7056"}}, "notes_on_the_results": {"doubts": ["With the host's own atoms put back, the film with the dopants in the second layer relaxes in PET-MAD to 0.86 eV over the undoped film, so its values probably include a lasting rearrangement of the host.", "The film with the dopants in the middle is only metastable. Another, in which the bonds far from them change by 0.35 Å, lies 0.55 eV a cell lower in r²SCAN+rVV10. No barrier towards the lower film was calculated, so this one may only rest on a shoulder on the way there.", "PET-MAD hasn't shown that the film with the dopants in the middle returns to its phase with the host's own atoms put back, so its values may include a lasting rearrangement of the host.", "The undoped film may have such a lower form too, whether or not its own record has found one, so this doesn't show that the dopants cause it."]}, "run_times": ["a crystal's r²SCAN+rVV10 relaxation in VASP, with steps from PET-MAD, 10 runs (12 to 24 atoms): 274 to 1,537 s each on 16 vCPUs (AMD EPYC, Intel Xeon).", "a search of the faces with the learned potential PET-MAD, 4 runs (36 to 72 atoms): 185 to 308 s each on 16 vCPUs (AMD EPYC, Intel Xeon).", "a film's r²SCAN+rVV10 relaxation in VASP, with steps from PET-MAD, 21 runs (36 to 72 atoms): 556 to 2,394 s each on 16 vCPUs (AMD EPYC, Intel Xeon).", "a crystal's r²SCAN+rVV10 relaxation in VASP, with steps from PET-MAD, 2 runs (12 atoms): 330 to 446 s each on 8 vCPUs (Intel Xeon).", "a search of the dopants' sites with the learned potential PET-MAD, 12 runs (71 atoms): 232 to 964 s each on 32 vCPUs (AMD EPYC, Intel Xeon).", "a search of the dopants' sites with the learned potential PET-MAD, 14 runs (71 atoms): 18 to 135 s each on 8 vCPUs (AMD EPYC, Intel Xeon).", "a film's single points in VASP, in r²SCAN+rVV10, r²SCAN, PBEsol and the LDA, with Bader's charges by critic2, 4 runs (71 to 72 atoms): 1,728 to 2,378 s each on 16 vCPUs (AMD EPYC, Intel Xeon).", "a film's one-shot HSE06 single point in VASP, after one in r²SCAN+rVV10, 4 runs (71 to 72 atoms): 1,003 to 1,255 s each on 16 vCPUs (AMD EPYC, Intel Xeon).", "a crystal's single points in VASP, in r²SCAN+rVV10, r²SCAN, PBEsol and the LDA, with Bader's charges by critic2 (24 atoms): 558 s on 8 vCPUs (AMD EPYC).", "a crystal's one-shot HSE06 single point in VASP, after one in r²SCAN+rVV10, 2 runs (24 to 40 atoms): 138 to 751 s each on 16 vCPUs (AMD EPYC).", "a crystal's r²SCAN+rVV10 relaxation in VASP, with steps from PET-MAD (40 atoms): 1,171 s on 32 vCPUs (AMD EPYC).", "a crystal's single points in VASP, in r²SCAN+rVV10, r²SCAN, PBEsol and the LDA, with Bader's charges by critic2 (40 atoms): 1,337 s on 32 vCPUs (AMD EPYC).", "a crystal's single points in VASP, in r²SCAN+rVV10, r²SCAN, PBEsol and the LDA, with Bader's charges by critic2 (12 atoms): 179 s on 16 vCPUs (AMD EPYC).", "a crystal's one-shot HSE06 single point in VASP, after one in r²SCAN+rVV10 (12 atoms): 197 s on 8 vCPUs (AMD EPYC)."]}